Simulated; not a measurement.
{"formula": "MnCo", "space_group": "R-3m", "property": "relaxed structure and formation energy", "method": {"name": "r²SCAN", "program": "dft", "known_error": "On magnetic metals in our tests, it missed measured formation enthalpies by 0.08 eV per atom and volumes by 2% on average. Its competing phases and elements may have used any of our builds. Put on one zero, their energies agreed within 0.13 meV per atom in nine of ten, but about one magnetic run in fifty ended in another state."}, "notes": ["A learned potential took the relaxation's first steps, and DFT finished it. No distortion of lower symmetry was looked for, except any that an order of spins or orbitals brings, so the crystal may be unstable against one.", "The hull is built from a list of measured and predicted phases of these elements, in the same method. Most of those were relaxed by a learned potential and then loosely by DFT, which in a few left the potential's cell as it was.", "In our tests the cohesive energies of 22 transition metals missed by 0.4 eV per atom on average, and a compound carries its elements' errors in proportion.", "The states at the Fermi level are averaged over about 0.1 eV.", "The formation energy is relative to antiferromagnetic δ-Mn (lower in r²SCAN than its usual form) and ferromagnetic fcc Co (lower in r²SCAN than its usual form).", "r²SCAN puts the magnetic metals Cr, Fe and Co too low in energy beside many of their compounds, so one that has been made can seem unstable, most of all where that element is among its competing phases. In our tests, the formation energies of CoSb, Co₂P, Zr₂Co, HfCo₂, FeGe, FeSi and Cr₃Si lay about 0.1 to 0.2 eV per atom above measured ones, but those of Pt's alloys with Cr or Fe (CrPt₃, FePt, FePt₃ and Fe₃Pt) lay about as far below.", "r²SCAN can give a metal moments that are too large, or that the real one lacks, and can choose the wrong order.", "r²SCAN's large moments on Mn made several metals' volumes over 5% too large in our tests."], "values": {"formation_energy_eV_per_atom": 0.079, "energy_above_hull_meV_per_atom": 267, "cohesive_energy_eV_per_atom": 3.9, "band_gap_eV": 0.0, "states_at_fermi_level_per_eV_per_atom": 0.77, "unenhanced_sommerfeld_coefficient_mJ_per_K2_per_mol_of_atoms": 1.81, "density_g_per_cm3": 7.47, "volume_Å3_per_atom": 12.66, "magnetic_order": "antiferromagnetic", "kind_of_order_is_decided_in_this_method": true, "net_moment_μB_per_formula_unit": 0.0, "dimensions_of_bonding": 3, "is_polar": false, "nearest_neighbours_Å": {"Co–Co": 2.47, "Mn–Co": 2.53}, "neighbours": {"Mn": "3 Co at 2.53 Å and 9 Mn (3 at 2.64 and 6 at 2.70 Å) [cuboctahedron]", "Co": "9 Co (3 at 2.47 and 6 at 2.70 Å) and 3 Mn at 2.53 Å [cuboctahedron]"}, "lowest_mixture_of_other_formulas": [{"formula": "MnCo2", "space_group": "Cmmm", "share_of_atoms": 0.5, "formation_energy_eV_per_atom": -0.151, "structure_is_from": "our own calculations"}, {"formula": "Mn2Co", "space_group": "I4/mmm", "share_of_atoms": 0.5, "formation_energy_eV_per_atom": -0.227, "structure_is_from": "our own calculations"}], "energy_above_that_mixture_meV_per_atom": 267}, "structure": {"cell": {"a": 2.701, "c": 24.039}, "sites": [["Mn", "6c", 0, 0, 0.1225], ["Co", "6c", 0, 0, 0.3731]], "relaxed_in": "r²SCAN", "before_relaxation": {"source": "a calculated one from the Alexandria database", "space_group": "R-3m", "cell": {"a": 2.476, "c": 24.414}, "sites": [["Mn", "6c", 0, 0, 0.1269], ["Co", "6c", 0, 0, 0.375]]}}, "notes_on_the_results": {"notes": ["Another structure of this formula, one from the Materials Project in space group Pm-3m, lies 197 meV per atom below the crystal. That structure has a formation energy of −0.118 eV per atom and 11.5 Å³ per atom, and is listed with 2 atoms in its primitive cell. On its own mesh of k-points, that structure's gap is zero in r²SCAN."]}, "run_times": {"relaxation_and_ground_state": ["The learned potential PET-OMat, first guess at the structure, which DFT may not use (4 atoms): 8 s on 4 vCPUs (AMD EPYC).", "r²SCAN single point, 25 runs (spin-polarised): from 7 s (4 atoms, 256 k-points) to 50 s (8 atoms, 841 k-points) on 4 vCPUs (Intel Xeon), summing to 6.5 min.", "r²SCAN single point, 9 runs (8 atoms, 392 k-points, spin-polarised, light settings): 7 to 13 s each on 16 vCPUs, summing to 84 s.", "r²SCAN relaxation, 2 runs (4 atoms, spin-polarised): 23 s (784 k-points, 5 steps) and 54 s (1,024 k-points, 13 steps) on 4 vCPUs (Intel Xeon).", "r²SCAN relaxation, 5 runs (spin-polarised): from 7 s (8 atoms, 841 k-points, 5 steps) to 37 s (4 atoms, 4,563 k-points, 7 steps) on 16 vCPUs, summing to 1.7 min.", "r²SCAN single point with band energies (8 atoms, 841 k-points, bands at 266 k-points, spin-polarised): 36 s on 16 vCPUs (Intel Xeon).", "Together these used 92 vCPU-minutes."]}}